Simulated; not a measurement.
{"formula": "CsAgCu2Se2", "space_group": "C2/m", "property": "band gap", "method": {"name": "HSE06, without phonons or spin–orbit coupling, but for the values that name the coupling", "program": "dft", "known_error": "In our tests on 80 compounds of Cu or Ag, HSE06 missed the measured gap by 0.35 eV on average, and was usually too narrow."}, "notes": ["Coordinates of k are in the reciprocal axes of the conventional cell."], "structure": {"cell": {"a": 9.828, "b": 5.279, "c": 6.864, "beta": 91.53}, "sites": [["Cs", "2a", 0, 0, 0], ["Ag", "2d", 0, 0.5, 0.5], ["Cu", "4f", 0.25, 0.25, 0.5], ["Se", "4i", 0.318, 0, 0.7543]], "relaxed_in": "r²SCAN+rVV10", "starting_structure": "a calculated one from the Open Quantum Materials Database"}, "values": {"band_gap_eV": 2.59, "gap_type": "indirect", "valence_top_at": "zone-boundary point k = (0, 0, 0.5)", "conduction_bottom_at": "Γ", "least_direct_gap_eV": 2.68, "least_direct_gap_at": "zone-boundary point k = (0, 0, 0.5)", "band_gap_with_spin_orbit_eV": 2.56}, "ground_state": {"method": "r²SCAN+rVV10", "program": "dft", "energy_above_hull_meV_per_atom": 74, "band_gap_eV": 1.71, "magnetic_order": "none"}, "notes_on_the_results": {"notes": ["The gap with spin–orbit coupling is HSE06's, less the 0.03 eV that the coupling takes from the gap in r²SCAN on this structure."]}, "run_times": {"this_property": ["HSE06 single point with band energies (6 atoms, 64 k-points, bands at 3 k-points): 13 s on 16 vCPUs (Intel Xeon).", "r²SCAN single point, 2 runs (6 atoms): 13 s (60 k-points) and 23 s (240 k-points) on 4 vCPUs (Intel Xeon).", "r²SCAN single point with band energies, 2 runs (6 atoms, 60 k-points): 9 s (bands at 113 k-points) and 14 s (bands at 23 k-points) on 4 vCPUs.", "r²SCAN+SOC single point with band energies (6 atoms, 60 k-points, with a search for the band edges over many further k-points): 6 s on 16 vCPUs (AMD EPYC).", "Together these used 9.0 vCPU-minutes.", "Of these, the runs added for a study of the band edges with spin–orbit coupling (methods run: r²SCAN, r²SCAN+SOC) used 5.5 vCPU-minutes.", "A calculation may also rest on runs that weren't added for it."]}}